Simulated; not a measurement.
{"property": "XPS core-level shifts at a defect", "host": "hafnon, HfSiO₄", "formula": "HfSiO4", "space_group": "I4_1/amd", "defect": "Si on a site of Hf next to Ti on a site of Hf", "symbol": "Si_Hf–Ti_Hf(0)", "charge": 0, "series": ["Core-level shifts of Ti in hafnon, HfSiO₄", "Core-level shifts of the host's atoms around a guest on a site of Hf next to Si on a site of Hf in hafnon, HfSiO₄"], "method": "Every value is calculated by DFT, and not measured, in the plane-wave PAW program VASP 6.6.1. The cell has 180 sites, on a lattice from r²SCAN in our DFT code, with one mean-value k-point, a cutoff of 410 eV and the PAW files Hf_sv_GW, O, Si_GW and Ti_sv. The start is the lowest state of this charge in an earlier search of many sites, shapes and spins, in r²SCAN and HSE06. Its relaxation is in the meta-GGA r²SCAN, as a closed shell. That state's bonds, charges and core levels are used to choose at most three atoms, within 5.5 Å of the defect. On that structure, r²SCAN, the screened hybrid HSE06 and the GGA PBEsol give each one's binding energy as the difference of two total energies (ΔSCF), without and with a whole core hole. Its electron leaves the cell, the valence electrons relax, and the atoms and the other core electrons are held. The hole has no spin, and there is no spin–orbit coupling. Such an energy holds a constant of the PAW file, so only its shift is given, from a reference in the same supercell. Our own code aligns each cell with the perfect one by its far atoms' core levels, and takes out the potential of a charged defect's images, as Kumagai and Oba's point charges (Phys. Rev. B 89, 195205) in the crystal's calculated static permittivity. Bader charges are from critic2, with the smooth valence density summed in the whole density's basins, so they can differ from all-electron ones. The warm-ups start from neutral atoms' density, which in a charged cell draws a harmless warning from VASP's mixer (BRMIX).", "definitions": "A positive shift is to a higher binding energy. It's that between two peaks of one sample, with one Fermi level, in the limit of few defects. A defect that moves the Fermi level also moves all the peaks together, which isn't counted. A charged defect's own potential is counted, with no screening by free carriers or by a nearby defect of the other sign. The initial-state part is from the Kohn–Sham core level in the ground state, and the screening part is the rest, which is negative where the electrons screen the hole better than at the reference. The final state is the one that an SCF with a closed shell reached, and there are no satellites, widths or intensities. Few atoms lie beside a dilute defect, so a shift doesn't show that its peak could be seen. A small v is a vacancy.", "lab_check": "This method missed its lab check, whose mark was a mean miss of 25%. On 36 shifts of a host's atom with one or two known bonds changed, r²SCAN's mean miss was 0.63 eV, or 56% of the measured shifts' mean size (59% in HSE06 and 52% in PBEsol). Of the 34 that were measured at 0.3 eV or more, it gave 33 the right sign and 1 almost no shift, but it gave the smaller shift of Si–H in silicon the wrong sign. All are lines of O, C, Si, Ge or As, so no metal's line was checked, and none was measured at a lone defect in a bulk crystal. They are of the same bond at a surface, at an interface or in a film, where its strain, screening and charge differ. Our shift was too large in 13 of the 14 where our defect was charged (mostly O–H), and too small in 15 of the 22 where it was neutral. On 6 shifts between two forms of a guest, mostly in heavily doped or implanted samples, r²SCAN's mean miss was 2.55 eV (89%), with every sign right. Most of that miss is from two shifts in SiO₂ between forms of opposite charge, which it made about 2.5 times too large.", "known_error": "In our tests in r²SCAN, a cell about twice as large moved 35 shifts at 16 charged defects by a mean 0.02 eV (1.5% of their mean size) and at most 0.08, and 12 shifts at 6 neutral ones by a mean 0.04 eV (6%) and at most 0.15, at a deep defect in silicon. A cutoff of 600 eV with harder PAW files for the light elements moved 20 shifts by a mean 0.01 eV (0.7%). Like atoms' core levels in the perfect cells differ by up to 0.04 eV, and mostly by under 0.01, so a shift of under 0.1 eV means little. Searching 61 defects again, with three times the random moves, found a lower state at 7 of their 183 stable charges (4%).", "notes": ["In our tests on a few gas molecules, the frozen core of this PAW file for Si made Si 2p shifts about 10% larger than all-electron ΔSCF's in PySCF with bonds to F or Cl, and about 20% with bonds to O."], "lines": [{"line": "Ti 2p", "atom": "Ti2", "which": "the defect's own Ti", "neighbours_in_r²SCAN": "8 O at 1.86 to 2.69 Å", "Bader_charge_in_r²SCAN_e": 2.39, "against": "the line of Ti_Hf(0) in the same crystal", "shift_eV": {"r²SCAN": -0.24, "HSE06": -0.25, "PBEsol": -0.22}, "agreement_between_methods": "The three methods agree on the sign. They span 0.03 eV, or 13% of their mean size.", "parts_in_r²SCAN_eV": {"initial_state": -0.38, "screening": 0.14}, "alignment_and_images_included_in_r²SCAN_eV": -0.05, "reference_sites_in_r²SCAN": [{"neighbours": "8 O at 2.04 to 2.23 Å", "Bader_charge_e": 2.4}]}, {"line": "Si 2p", "atom": "Si1", "which": "part of the defect itself, on no site of Si's own or sharing one", "neighbours_in_r²SCAN": "5 O at 1.72 to 1.91 Å and 1 Si at 2.55 Å", "Bader_charge_in_r²SCAN_e": 3.19, "against": "the line of Si in the perfect crystal", "shift_eV": {"r²SCAN": 2.32, "HSE06": 2.42, "PBEsol": 2.15}, "agreement_between_methods": "The three methods agree on the sign. They span 0.27 eV, or 12% of their mean size.", "parts_in_r²SCAN_eV": {"initial_state": 2.64, "screening": -0.32}, "alignment_and_images_included_in_r²SCAN_eV": -0.09, "reference_sites_in_r²SCAN": [{"neighbours": "4 O at 1.62 Å", "Bader_charge_e": 3.19}]}, {"line": "O 1s", "atom": "O3", "which": "the O whose bonds the defect changes most, or one of several such, which is on or near a site of its own, 1.7 Å from the nearest part of the defect", "neighbours_in_r²SCAN": "2 Si at 1.65 to 1.72 Å and 1 Ti at 2.69 Å", "Bader_charge_in_r²SCAN_e": -1.59, "against": "the line of O in the perfect crystal", "shift_eV": {"r²SCAN": 0.41, "HSE06": 0.41, "PBEsol": 0.35}, "agreement_between_methods": "The three methods agree on the sign. They span 0.06 eV, or 15% of their mean size.", "parts_in_r²SCAN_eV": {"initial_state": 0.28, "screening": 0.13}, "alignment_and_images_included_in_r²SCAN_eV": -0.09, "reference_sites_in_r²SCAN": [{"neighbours": "1 Si at 1.62 Å and 2 Hf at 2.12 to 2.26 Å", "Bader_charge_e": -1.48}]}], "structure_in_r²SCAN": {"shape": "One Si lies 0.65 Å from an 8-fold site of Hf, with 5 O at 1.72 to 1.91 Å and 1 Si at 2.55 Å. One Ti lies on an 8-fold site of Hf, with 8 O at 1.86 to 2.69 Å. Those two atoms are 3.98 Å apart.", "largest_force_eV_per_Å": 0.03, "triplet_above_the_closed_shell_at_this_structure_and_k_point_eV": 3.82, "nearest_and_most_shifted_atoms": {"columns": "atom, x, y and z (Å from the defect's middle), Bader charge (e), and initial-state shift (eV; O 1s, Si 2p and Ti 2p) from its own site in the perfect crystal, or for one of the defect's own atoms from its reference", "rows": ["Si1 -1.648 0.140 1.108 +3.19 +2.64", "Ti2 1.649 -0.140 -1.108 +2.39 -0.38", "O3 0.064 -0.063 1.062 -1.59 +0.28", "O4 -1.679 1.106 2.565 -1.58 +0.95", "O5 -3.404 -0.062 0.987 -1.58 +0.71", "O6 -1.633 1.708 0.217 -1.57 +0.74", "O7 -0.156 -0.141 -1.573 -1.36 -0.23", "O8 -1.679 -1.237 2.435 -1.55 +0.51", "O9 3.687 -0.145 -1.379 -1.44 +0.08", "O10 1.644 -2.134 -0.589 -1.44 +0.07", "O11 1.649 1.858 -0.580 -1.45 +0.06", "O12 1.780 1.076 -2.905 -1.44 +0.04", "O13 1.776 -1.352 -2.910 -1.44 +0.02", "O14 2.625 -0.145 0.855 -1.47 +0.02", "O15 -1.621 -2.175 0.167 -1.47 -0.71", "Si16 -1.640 -0.147 3.643 +3.18 +0.41", "O17 -2.816 -0.142 -1.529 -1.47 -0.79", "Si18 -1.622 2.949 -0.912 +3.18 +0.54"]}, "references": {"Ti_Hf(0)": "One Ti lies on an 8-fold site of Hf, with 8 O at 2.04 to 2.23 Å."}, "primitive_cell_Å": ["3.2906 3.2906 2.9854", "-3.2906 -3.2906 2.9854", "3.2906 -3.2906 -2.9854"], "supercell_matrix": [[3, 1, 1], [-1, 0, 2], [-2, -3, -2]], "nearest_image_Å": 13.7}, "run_times": ["r²SCAN relaxation in VASP, with core levels and a triplet's single point, 2 runs (180 atoms): 1,373 to 1,825 s each on 16 vCPUs (AMD EPYC).", "r²SCAN relaxation of the perfect cell in VASP, with core levels (180 atoms): 632 s on 16 vCPUs (AMD EPYC).", "r²SCAN single point in VASP, and its Bader charges in critic2, 3 runs (180 atoms): 349 to 455 s each on 16 vCPUs (Intel Xeon).", "r²SCAN single points without a core hole and with each, in VASP, from a semilocal warm-up, 4 runs (180 atoms): 957 to 2,051 s each on 16 vCPUs (AMD EPYC, Intel Xeon).", "HSE06 single point without a core hole, in VASP, from a semilocal warm-up, 3 runs (180 atoms): 2,839 to 3,031 s each on 16 vCPUs (AMD EPYC, Intel Xeon).", "HSE06 single point with a core hole, in VASP, from a semilocal warm-up, 6 runs (180 atoms): 2,060 to 16,563 s each on 16 vCPUs (AMD EPYC).", "PBEsol single points without a core hole and with each, in VASP, from a semilocal warm-up, 4 runs (180 atoms): 499 to 1,534 s each on 16 vCPUs (AMD EPYC).", "PBEsol single point without a core hole, in VASP, from a semilocal warm-up (180 atoms): 259 s on 16 vCPUs (AMD EPYC)."]}